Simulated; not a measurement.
{"formula": "Ni2MnF6", "space_group": "P-31m", "property": "electric field gradients and quadrupole couplings", "method": {"name": "r²SCAN+U (U = 2.4 eV on Ni and 1.7 eV on Mn)", "program": "our DFT code", "known_error": "In our tests on 74 crystals, none a known magnet or with a U, 83 quadrupole couplings lay typically 10% from the measured ones, but small ones can be far off, and in four salts with nearly degenerate d orbitals Fe's Mössbauer splittings were mostly 1.6 to 3 times too large."}, "notes": ["The gradients are for atoms at rest. Vzz is the tensor's principal value of largest size. A coupling is the size of eQVzz/h, for the isotope's tabulated quadrupole moment Q (Stone, IAEA, INDC(NDS)-0833, 2021).", "The gradient at Ni is less sure than the known error says. In our repeats of gradients over 0.3 × 10²¹ V/m² that passed our other checks, our DFT code's and VASP's sizes differed by over a quarter at 17 of 48 sites of Ni and 12 of 44 of Ir, against 4% of all others.", "The gradients are those of the magnetic state, whose order, uneven filling of the orbitals or slight distortion can give a site a gradient or an asymmetry that the structure's symmetry forbids. Where it makes a site's atoms differ, the largest is given. An NQR line leaves out the hyperfine field of that order, which would split it.", "The remaining notes are on the crystal's structure and ground state.", "In our tests on five chlorides and bromides, the gap in r²SCAN with a U was up to 1.5 eV too narrow. We have tested no fluoride, whose gap may be several eV too narrow.", "r²SCAN+U can choose the wrong magnetic order, or give one to a crystal that really has none."], "structure": {"cell": {"a": 5.129, "c": 4.606}, "sites": [["Ni", "2c", "1/3", "2/3", 0], ["Mn", "1b", 0, 0, 0.5], ["F", "6k", 0.3416, 0, 0.2353]], "relaxed_in": "r²SCAN+U (U = 2.4 eV on Ni and 1.7 eV on Mn)", "starting_structure": "a calculated one from the Alexandria database"}, "values": {"sites": {"Ni": {"Vzz_1e21_V_per_m2": 0.102, "asymmetry": 0.0, "isotope": "61Ni", "quadrupole_coupling_size_MHz": 0.399, "highest_NQR_line_MHz": 0.199}, "Mn": {"Vzz_1e21_V_per_m2": -0.082, "asymmetry": 0.0, "Vzz_axis": "along c", "isotope": "55Mn", "quadrupole_coupling_size_MHz": 0.657, "highest_NQR_line_MHz": 0.197}, "F": {"Vzz_1e21_V_per_m2": -8.3, "asymmetry": 0.36}}}, "ground_state": {"method": "r²SCAN+U", "program": "our DFT code", "energy_above_hull_meV_per_atom": 7, "magnetic_order": "ferrimagnetic"}, "notes_on_the_results": {"notes": ["By Löwdin's projections, Mn's d orbitals hold 5.17 electrons, and dxy + dx²−y² − (dxz + dyz)/2 − dz² is 0.00, with z along the axis of Vzz. These counts move charge from anions to cations, so they compare only between sites with like neighbours, and to about 0.03 electron. A positive imbalance makes Vzz more positive, but uneven p orbitals, which aren't counted, often outweigh it."]}, "run_times": {"this_property": ["Our DFT code, r²SCAN+U single point with electric field gradients (9 atoms, 8×8×8 k-mesh, spin-polarised): 41 s on 4 vCPUs (AMD EPYC).", "Our DFT code, r²SCAN+U single point (9 atoms, 8×8×8 k-mesh, spin-polarised): 46 s on 4 vCPUs (AMD EPYC).", "Together these used 5.8 vCPU-minutes."]}}